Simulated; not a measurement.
{"formula": "Sc2CoSi", "space_group": "Amm2", "property": "electric field gradients and quadrupole couplings", "method": {"name": "r²SCAN", "program": "dft", "known_error": "In our tests on 74 crystals, none a known magnet or with a U, 83 quadrupole couplings lay typically 10% from the measured ones, but small ones can be far off, and in four salts with nearly degenerate d orbitals Fe's Mössbauer splittings were mostly 1.6 to 3 times too large."}, "notes": ["The gradients are for atoms at rest. Vzz is the tensor's principal value of largest size. A coupling is the size of eQVzz/h, for the isotope's tabulated quadrupole moment Q (Stone, IAEA, INDC(NDS)-0833, 2021). A site's number counts its element's sites in the structure's order.", "The gradients are those of the magnetic state, whose order, uneven filling of the orbitals or slight distortion can give a site a gradient or an asymmetry that the structure's symmetry forbids. Where it makes a site's atoms differ, the largest is given. An NQR line leaves out the hyperfine field of that order, which would split it.", "The remaining notes are on the crystal's structure and ground state.", "r²SCAN puts the magnetic metals Cr, Fe and Co too low in energy beside many of their compounds, so one that has been made can seem unstable, most of all where that element is among its competing phases.", "r²SCAN can give a metal moments that are too large, or that the real one lacks, and can choose the wrong order."], "caution": "Some of these results are doubtful; see the notes after them.", "values": {"sites": {"Sc1": {"Vzz_1e21_V_per_m2": -1.24, "asymmetry": 1.0, "isotope": "45Sc", "quadrupole_coupling_size_MHz": 6.61, "highest_NQR_line_MHz": 1.26}, "Sc2": {"Vzz_1e21_V_per_m2": -0.71, "asymmetry": 0.58, "Vzz_axis": "along b", "isotope": "45Sc", "quadrupole_coupling_size_MHz": 3.8, "highest_NQR_line_MHz": 0.786}, "Co": {"Vzz_1e21_V_per_m2": 6.2, "asymmetry": 0.14, "isotope": "59Co", "quadrupole_coupling_size_MHz": 63.0, "highest_NQR_line_MHz": 13.5}, "Si": {"Vzz_1e21_V_per_m2": 3.97, "asymmetry": 0.25}}}, "structure": {"cell": {"a": 4.012, "b": 3.426, "c": 10.127}, "sites": [["Sc", "2a", 0, 0, 0], ["Sc", "2b", 0.5, 0, 0.2912], ["Co", "2a", 0, 0, 0.7111], ["Si", "2b", 0.5, 0, 0.578]], "relaxed_in": "r²SCAN", "starting_structure": "a calculated one from the Alexandria database"}, "ground_state": {"method": "r²SCAN", "program": "dft", "energy_above_hull_meV_per_atom": 110, "magnetic_order": "antiferromagnetic"}, "notes_on_the_results": {"notes": ["At Co and Si, a coarser mesh of k-points may change the gradient by up to a quarter, or by 0.04 × 10²¹ V/m² where it is small.", "Where the asymmetry is near 1, Vzz's sign and axis say little."]}, "run_times": {"this_property": ["r²SCAN single point with electric field gradients, 2 runs (8 atoms, spin-polarised): 78 s (1,350 k-points) and 3.7 min (2,808 k-points) on 16 vCPUs."]}}